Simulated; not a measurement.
{"formula": "PtO2N2", "space_group": "R-3m", "property": "point defect", "of": {"defect": "F on O's site"}, "method": {"name": "HSE06 supercell at one k-point, with the atoms held where r²SCAN+rVV10 left them after a search in PBEsol, and corrected for its size", "program": "VASP 6.6.1, with our DFT code for the band gap and the permittivities, and pydefect 0.10.1 for the correction"}, "notes": ["Charges from +1 to −3 were calculated, in a supercell of 65 atoms whose images lie 10.2 Å apart. There, at one mean-value k-point, away from Γ, VASP relaxed 15 defect structures with PBEsol, and then, with r²SCAN+rVV10, the best at each charge that the defect held. A relaxation stops, often at its first step in the second functional, once it is predicted to gain under 4 meV more in the first or 8 meV in the second, and that gain is counted. One that runs out of steps may have up to 50 meV left. The size correction (after Kumagai and Oba) uses a static permittivity of 2.6 to 7.6 by axis.", "A charge more negative than −1 would be unusual for this defect, and isn't counted. Its last electrons may be trapped on the host's atoms beside it.", "Only the nearest neighbours are listed, so longer bonds may be left out.", "In such a compound of Pt, HSE06's gap may be too wide as well as too narrow, and the levels' depths err with it.", "The remaining notes are on the crystal's structure and ground state.", "In our tests on compounds of Rh, Ir, Pd, Pt or Au with oxygen or a halogen, the gap in r²SCAN+rVV10 was typically 30 to 50% narrower than HSE06's, which may itself be too wide."], "caution": "Some of these results are doubtful; see the notes after them.", "structure": {"cell": {"a": 3.134, "c": 23.612}, "sites": [["Pt", "3a", 0, 0, 0], ["O", "6c", 0, 0, 0.2942], ["N", "6c", 0, 0, 0.4768]], "relaxed_in": "r²SCAN+rVV10", "starting_structure": "a calculated one from the Alexandria database"}, "values": {"host_band_gap_eV": 3.35, "stable_charges": [1, 0, -1], "further_charges_may_be_stable": true, "transition_levels": [{"charges": "+1/0", "above_valence_band_eV": 1.35, "below_conduction_band_eV": 2.0}, {"charges": "0/-1", "above_valence_band_eV": 2.85, "below_conduction_band_eV": 0.5}]}, "ground_state": {"method": "r²SCAN+rVV10", "program": "our DFT code", "energy_above_hull_meV_per_atom": 73, "magnetic_order": "none"}, "notes_on_the_results": {"notes": ["VASP then ran HSE06 on four of the defect's structures and on the perfect cell, with the atoms held. Those are the states that were stable in r²SCAN or might become so, and the hybrid hasn't tested any other charge. The valence-band top is the perfect cell's highest level, moved by r²SCAN's step from its k-point to the true top, and the gap of 3.3 eV is HSE06's by our DFT code. These values leave out spin–orbit coupling, which widens the ground state's gap by 0.02 eV.", "As the Fermi level rises through the gap, the defect's charge seems to go from +1 to 0, then −1, then −2. (+1/0) lies 1.35 eV above the valence-band top and 2.00 eV below the conduction-band bottom. (0/−1) lies 2.85 eV above the valence-band top and 0.50 eV below the conduction-band bottom. (−1/−2) isn't settled, and came out 3.18 eV above the valence-band top and 0.16 eV below the conduction-band bottom.", "Counting from the valence-band top, the study from r²SCAN+rVV10's energies, in the same gap, has (+1/0) at 1.41 eV; (0/−1) at 2.61 eV.", "At a charge of +1, it has 3 Pt at 2.13 Å, where O had 3 Pt at 2.03 Å. At a charge of 0, with one unpaired electron and 90% of the atoms' spin on one Pt and one O, it has 3 Pt at 2.08 to 2.51 Å, where O had 3 Pt at 2.03 Å, and lies 0.5 Å off the site. At a charge of −1, it has 1 Pt at 1.98 Å, where O had 3 Pt at 2.03 Å (of which 2 Pt are now 2.73 to 2.77 Å away), and lies 1.0 Å off the site. At a charge of −2, with one unpaired electron and 67% of the atoms' spin on two Pt, it has 1 Pt at 1.98 Å, where O had 3 Pt at 2.03 Å (of which 2 Pt are now 2.81 to 2.84 Å away), and lies 1.1 Å off the site.", "At a charge of +1, HSE06 leaves a force of 1.0 eV/Å, net of any in the perfect cell, on an atom, so that state might gain up to some tenths of an eV by relaxing.", "That near the conduction-band bottom, and at so high a charge, (−1/−2) may not lie in the gap at all, given the error of the correction for the cell's size."], "on_the_method": {"known_error": "Twenty donors' levels were 0.13 eV from measured ones on average, but the eight deeper than 0.1 eV were 0.3 off and the worst 1.2."}}, "run_times": {"this_property": ["Our DFT code, r²SCAN single point, 2 runs (5 atoms): 5 s (169 k-points) and 7 s (722 k-points) on 4 vCPUs (AMD EPYC).", "Our DFT code, r²SCAN single point with band energies, 4 runs (5 atoms): from 5 s (169 k-points, bands at 15 k-points) to 6 s (169 k-points, bands at 42 k-points) on 4 vCPUs (AMD EPYC), summing to 22 s.", "Our DFT code, HSE06 single point with band energies (5 atoms, 169 k-points, bands at 4 k-points): 29 s on 16 vCPUs (AMD EPYC).", "Our DFT code, r²SCAN DFPT Γ-point phonons, permittivity and Born charges with their ground state (5 atoms, 338 k-points, further k-points of its own for the field's response): 12 s on 16 vCPUs (AMD EPYC).", "pydefect, finite-size charge corrections, 21 runs: 2 to 3 s each on 4 vCPUs (AMD EPYC), summing to 51 s.", "Its runs, timed or not, include those on the perfect crystal, and the semilocal search for the defect's structures."]}}